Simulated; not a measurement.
{"formula": "FePO4", "space_group": "Pnma", "property": "Raman spectrum", "method": {"name": "harmonic modes at Γ, from force constants by displacements in r²SCAN+U, and Raman tensors by perturbation theory in PBEsol, with Placzek's formula for a powder's areas at 532 nm and 300 K, off resonance", "program": "The DFT code, with our own scripts for the modes, their symmetries and their areas", "known_error": "In our tests on 11 magnets with a gap, ten of them with a U, half of 62 measured Raman lines were met within 1.2%, and nine in ten within 3.8%."}, "notes": ["Strongest means of largest area. Widths aren't calculated, and a narrow line may stand taller.", "At third order the DFT code takes a magnet only in a GGA without a U, whose gap is usually far too narrow, and the response may then be several times too large. So the lines' areas, the permittivity and any longitudinal frequency are unsettled, and nothing that rests on them counts as a value.", "Only a few kinds of bond are examined in naming a mode's motion, so it may also stretch others.", "Scattering by magnons is left out.", "The remaining notes are on the crystal's structure and ground state.", "In our tests on oxides, the gap in r²SCAN with a U missed measured ones by 0.5 eV on average, and was about as often too wide as too narrow.", "r²SCAN+U can choose the wrong magnetic order, or give one to a crystal that really has none."], "caution": "Some of these results are doubtful; see the notes after them.", "values": {"lines_allowed_by_symmetry": 36, "strongest_line_cm-1": null, "strongest_line_percent_of_area": null, "strongest_line_efficiency_1e-9_per_cm_per_sr": null, "total_efficiency_1e-9_per_cm_per_sr": null, "lines": [{"frequency_cm-1": 72, "symmetry": "Ag", "area_percent_of_strongest": null, "kinetic_energy_and_motion": "O 42%, Fe 39%, P 19%"}, {"frequency_cm-1": 105, "symmetry": "B3g", "area_percent_of_strongest": null, "kinetic_energy_and_motion": "Fe 62%, O 26%"}, {"frequency_cm-1": 157, "symmetry": "B2g", "area_percent_of_strongest": null, "kinetic_energy_and_motion": "O 40%, Fe 37%, P 23%; shifts PO₄ groups"}, {"frequency_cm-1": 161, "symmetry": "B3g", "area_percent_of_strongest": null, "kinetic_energy_and_motion": "O 93%; turns PO₄ groups"}, {"frequency_cm-1": 162, "symmetry": "B1g", "area_percent_of_strongest": null, "kinetic_energy_and_motion": "O 99%; turns PO₄ groups"}, {"frequency_cm-1": 173, "symmetry": "Ag", "area_percent_of_strongest": null, "kinetic_energy_and_motion": "Fe 59%, O 24%, P 17%"}, {"frequency_cm-1": 178, "symmetry": "B1g", "area_percent_of_strongest": null, "kinetic_energy_and_motion": "Fe 55%, P 24%, O 21%"}, {"frequency_cm-1": 198, "symmetry": "B2g", "area_percent_of_strongest": null, "kinetic_energy_and_motion": "O 45%, Fe 40%, P 15%"}, {"frequency_cm-1": 225, "symmetry": "B3g", "area_percent_of_strongest": null, "kinetic_energy_and_motion": "O 58%, Fe 25%, P 17%"}, {"frequency_cm-1": 236, "symmetry": "B2g", "area_percent_of_strongest": null, "kinetic_energy_and_motion": "O 64%, Fe 28%"}, {"frequency_cm-1": 244, "symmetry": "Ag", "area_percent_of_strongest": null, "kinetic_energy_and_motion": "Fe 49%, O 44%"}, {"frequency_cm-1": 245, "symmetry": "B1g", "area_percent_of_strongest": null, "kinetic_energy_and_motion": "O 71%, Fe 16%"}, {"frequency_cm-1": 303, "symmetry": "Ag", "area_percent_of_strongest": null, "kinetic_energy_and_motion": "O 72%, Fe 21%"}, {"frequency_cm-1": 306, "symmetry": "B3g", "area_percent_of_strongest": null, "kinetic_energy_and_motion": "O 89%"}, {"frequency_cm-1": 313, "symmetry": "B1g", "area_percent_of_strongest": null, "kinetic_energy_and_motion": "O 81%, Fe 19%; turns PO₄ groups"}, {"frequency_cm-1": 334, "symmetry": "Ag", "area_percent_of_strongest": null, "kinetic_energy_and_motion": "O 67%, Fe 17%, P 16%"}, {"frequency_cm-1": 353, "symmetry": "B2g", "area_percent_of_strongest": null, "kinetic_energy_and_motion": "O 41%, Fe 40%, P 19%; shifts PO₄ groups"}, {"frequency_cm-1": 371, "symmetry": "B2g", "area_percent_of_strongest": null, "kinetic_energy_and_motion": "O 52%, Fe 39%"}, {"frequency_cm-1": 394, "symmetry": "B3g", "area_percent_of_strongest": null, "kinetic_energy_and_motion": "O 96%; bends PO₄ groups"}, {"frequency_cm-1": 395, "symmetry": "B1g", "area_percent_of_strongest": null, "kinetic_energy_and_motion": "O 92%; bends PO₄ groups"}, {"frequency_cm-1": 480, "symmetry": "B2g", "area_percent_of_strongest": null, "kinetic_energy_and_motion": "O 97%; bends PO₄ groups"}, {"frequency_cm-1": 486, "symmetry": "Ag", "area_percent_of_strongest": null, "kinetic_energy_and_motion": "O 92%; bends PO₄ groups"}, {"frequency_cm-1": 551, "symmetry": "B1g", "area_percent_of_strongest": null, "kinetic_energy_and_motion": "O 78%, P 19%; bends PO₄ groups"}, {"frequency_cm-1": 557, "symmetry": "B3g", "area_percent_of_strongest": null, "kinetic_energy_and_motion": "O 76%, P 23%; bends PO₄ groups"}, {"frequency_cm-1": 574, "symmetry": "Ag", "area_percent_of_strongest": null, "kinetic_energy_and_motion": "O 66%, P 27%; bends PO₄ groups"}, {"frequency_cm-1": 588, "symmetry": "B2g", "area_percent_of_strongest": null, "kinetic_energy_and_motion": "O 71%, P 21%; bends PO₄ groups"}, {"frequency_cm-1": 642, "symmetry": "Ag", "area_percent_of_strongest": null, "kinetic_energy_and_motion": "O 73%, P 26%; bends PO₄ groups"}, {"frequency_cm-1": 680, "symmetry": "B2g", "area_percent_of_strongest": null, "kinetic_energy_and_motion": "O 71%, P 23%; bends PO₄ groups"}, {"frequency_cm-1": 906, "symmetry": "B3g", "area_percent_of_strongest": null, "kinetic_energy_and_motion": "O 61%, P 39%; stretches P–O antisymmetrically"}, {"frequency_cm-1": 920, "symmetry": "B1g", "area_percent_of_strongest": null, "kinetic_energy_and_motion": "O 58%, P 41%; stretches P–O antisymmetrically"}, {"frequency_cm-1": 950, "symmetry": "Ag", "area_percent_of_strongest": null, "kinetic_energy_and_motion": "O 85%, P 15%; stretches P–O"}, {"frequency_cm-1": 961, "symmetry": "B2g", "area_percent_of_strongest": null, "kinetic_energy_and_motion": "O 86%; stretches P–O"}, {"frequency_cm-1": 1061, "symmetry": "Ag", "area_percent_of_strongest": null, "kinetic_energy_and_motion": "O 74%, P 26%; stretches P–O antisymmetrically"}, {"frequency_cm-1": 1066, "symmetry": "B2g", "area_percent_of_strongest": null, "kinetic_energy_and_motion": "O 70%, P 29%; stretches P–O antisymmetrically"}, {"frequency_cm-1": 1079, "symmetry": "Ag", "area_percent_of_strongest": null, "kinetic_energy_and_motion": "O 61%, P 39%; stretches P–O antisymmetrically"}, {"frequency_cm-1": 1121, "symmetry": "B2g", "area_percent_of_strongest": null, "kinetic_energy_and_motion": "O 63%, P 37%; stretches P–O antisymmetrically"}], "optical_modes_by_where_symmetry_allows_them": {"Raman": "11Ag + 7B1g + 11B2g + 7B3g", "infrared": "10B1u + 6B2u + 10B3u", "neither Raman nor infrared": "7Au"}, "mean_electronic_permittivity_in_PBEsol": null}, "structure": {"cell": {"a": 9.852, "b": 5.815, "c": 4.807}, "sites": [["Fe", "4c", 0.2258, 0.25, 0.0437], ["P", "4c", 0.4055, 0.25, 0.5964], ["O", "4c", 0.0561, 0.25, 0.8407], ["O", "4c", 0.3811, 0.25, 0.2858], ["O", "8d", 0.1692, 0.5452, 0.2435]], "relaxed_in": "r²SCAN+U (U = 2.5 eV on Fe)", "starting_structure": "a measured one from the Crystallography Open Database"}, "ground_state": {"method": "r²SCAN+U", "program": "dft", "energy_above_hull_meV_per_atom": 0, "magnetic_order": "antiferromagnetic"}, "notes_on_the_results": {"notes": ["By the unsettled areas, the line of largest area, at 906 cm⁻¹ and of symmetry B3g, has an efficiency of 2504 × 10⁻⁹ per cm and steradian, and 22% of the area of all the lines. Together, they have 11610 × 10⁻⁹ per cm and steradian.", "The line at 244 cm⁻¹ is 82% as strong as the strongest, so a small error could make them change places.", "In the vibration at 906 cm⁻¹, with the largest move of an atom taken as 0.1 Å, the first-order changes of length include −0.16 to +0.16 Å for P–O (1.51 to 1.57 Å long, and changing most at 1.57) and −0.06 to +0.06 Å for Fe–O (1.92 to 2.14 Å long, and changing most at 2.04).", "For the three strongest lines by the unsettled areas, the sites with at least 15% of the kinetic energy are: O3 (61%) and P (39%) in the B3g line at 906 cm⁻¹; Fe (49%), O2 (26%) and O3 (18%) in the Ag line at 244 cm⁻¹; Fe (62%) and O3 (21%) in the B3g line at 105 cm⁻¹. An element's sites are numbered in the structure's order.", "With a least direct gap of only 0.90 eV in PBEsol, the Raman strengths are rough, and in our test a gap of 1.2 eV gave ZnO the wrong strongest line. They grow fast as a gap narrows, so any error in the gap shows in them, and a laser of 2.33 eV that is near the real gap, or above it, gives other strengths, by resonance.", "A separate calculation of its harmonic spectrum, by frozen waves, found no imaginary mode at its own wavevectors."]}, "run_times": {"this_property": ["r²SCAN+U finite-difference Γ-point phonons with their ground state (24 atoms, 60 k-points, spin-polarised): 14 min on 16 vCPUs (AMD EPYC).", "PBEsol single point (24 atoms, 36 k-points, spin-polarised): 15 s on 4 vCPUs (Intel Xeon).", "PBEsol single point (24 atoms, 144 k-points, spin-polarised): 20 s on 16 vCPUs (AMD EPYC).", "PBEsol DFPT Raman tensors and χ⁽²⁾ with their ground state (24 atoms, 60 k-points, 144-point k-mesh for the field's response in a reduced basis, spin-polarised): 25 min on 16 vCPUs (Intel Xeon).", "PBEsol single point with band energies, 2 runs (24 atoms, 144 k-points, spin-polarised): 32 s (bands at 26 k-points) and 40 s (bands at 120 k-points) on 16 vCPUs.", "Together these used 11 vCPU-hours."]}}